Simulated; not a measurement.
{"formula": "C5H4INO", "space_group": "Pna2_1", "property": "relaxed structure and formation energy", "method": {"name": "r²SCAN+rVV10", "program": "dft", "known_error": "On molecular and organic crystals with hydrogen in our tests, none with a Hubbard U, it put 14 formation energies 0.1 eV per atom below their measured enthalpies, and made volumes 5% too small, on average. Its competing phases and elements may have used any of our builds. Put on one zero, their energies agreed within 0.13 meV per atom in nine of ten, but about one magnetic run in fifty ended in another state."}, "notes": ["The values with spin–orbit coupling rest on a further run, with no atom moved. All the others leave it out.", "The hull is built from a list of measured and predicted phases of these elements, in the same method. Most of those were relaxed by a learned potential and then loosely by DFT, which in a few left the potential's cell as it was.", "The formation energy leaves out zero-point energy, which matters with so much hydrogen.", "The cohesive energy is relative to free atoms, and not to free molecules.", "An organic compound can lie far above the hull and still keep, since its bonds change only over high barriers.", "The groups are judged by their atoms' distances, and leave out bonds to metals.", "A label such as C1 counts that element's sites, in the structure's order.", "The formation energy is relative to graphite, H₂ molecules, O₂ molecules, N₂ molecules and solid I₂.", "In a crystal of molecules, the gap in r²SCAN+rVV10 was typically 35 to 45% narrower than by G₀W₀ in our tests."], "structure": {"cell": {"a": 11.414, "b": 12.785, "c": 4.217}, "sites": [["C", "4a", 0.0586, 0.1102, 0], ["C", "4a", 0.1097, 0.2589, 0.2716], ["C", "4a", 0.1747, 0.09, 0.9254], ["C", "4a", 0.2298, 0.2462, 0.2097], ["C", "4a", 0.2393, 0.6584, 0.5304], ["H", "4a", -0.0126, 0.0602, 0.9218], ["H", "4a", 0.1102, 0.8012, 0.7585], ["H", "4a", 0.1479, 0.6453, 0.4731], ["H", "4a", 0.1981, 0.0212, 0.789], ["O", "4a", 0.195, 0.8161, 0.8213], ["N", "4a", 0.0279, 0.1941, 0.1717], ["I", "4a", 0.0561, 0.3923, 0.5265]], "relaxed_in": "r²SCAN+rVV10", "before_relaxation": {"source": "a measured one from the Crystallography Open Database", "space_group": "Pna2_1", "cell": {"a": 11.533, "b": 12.833, "c": 4.247}, "sites": [["C", "4a", 0.0603, 0.11, 0], ["C", "4a", 0.1102, 0.26, 0.2662], ["C", "4a", 0.1748, 0.0902, 0.929], ["C", "4a", 0.2289, 0.2468, 0.2035], ["C", "4a", 0.2407, 0.659, 0.53], ["H", "4a", 0.0024, 0.0631, 0.9279], ["H", "4a", 0.146, 0.781, 0.812], ["H", "4a", 0.1616, 0.6462, 0.4804], ["H", "4a", 0.1955, 0.0299, 0.8119], ["O", "4a", 0.1976, 0.8182, 0.8123], ["N", "4a", 0.028, 0.1941, 0.1693], ["I", "4a", 0.0562, 0.3913, 0.5174]]}}, "values": {"formation_energy_eV_per_atom": -0.111, "energy_above_hull_meV_per_atom": 312, "cohesive_energy_eV_per_atom": 4.86, "band_gap_eV": 3.5, "gap_is_direct": false, "least_direct_gap_eV": 3.53, "density_g_per_cm3": 2.39, "volume_Å3_per_atom": 12.82, "magnetic_order": "none", "formation_energy_with_spin_orbit_eV_per_atom": -0.109, "band_gap_with_spin_orbit_eV": 3.47, "least_direct_gap_with_spin_orbit_eV": 3.5, "covalent_groups_of_non_metals_per_formula_unit": {"C5H4INO": 1}, "dimensions_of_bonding": 0, "is_polar": true, "nearest_neighbours_Å": {"H–O": 1.02, "C–H": 1.08, "C–N": 1.32, "C–O": 1.33, "C–I": 2.11}, "neighbours": {"C1": "1 H at 1.09 Å, 1 N at 1.34 Å and 1 C at 1.39 Å (N–C–C 121°)", "C2": "1 N at 1.32 Å, 1 C at 1.40 Å (N–C–C 124°) and 1 I at 2.11 Å", "C3 and C5": "1 H at 1.08 Å and 2 C at 1.39 to 1.40 Å (C–C–C 119 to 120°)", "C4": "1 O at 1.33 Å and 2 C at 1.40 Å", "H1, H3 and H4": "1 C at 1.08 to 1.09 Å", "H2": "1 O at 1.02 Å, facing 1 N at 1.62 Å (O–H···N 167°)", "O": "1 H at 1.02 Å and 1 C at 1.33 Å", "N": "2 C at 1.32 and 1.34 Å (119° apart)", "I": "1 C at 2.11 Å"}, "lowest_mixture_of_other_formulas": [{"formula": "NH4I", "space_group": "P4/nmm", "share_of_atoms": 0.5, "formation_energy_eV_per_atom": -0.499, "structure_is_from": "the Materials Project"}, {"formula": "C", "share_of_atoms": 0.375}, {"formula": "CO2", "space_group": "Pa-3", "share_of_atoms": 0.125, "formation_energy_eV_per_atom": -1.384, "structure_is_from": "the Materials Project"}], "energy_above_that_mixture_meV_per_atom": 312}, "measured": ["The calculation began from the structure of COD 4508712 (Saha et al., Crystal Growth & Design, 2006, doi:10.1021/cg060117k).", "Measured: volume 13.10 Å³/atom (100 K, diffraction)."], "notes_on_the_results": {"notes": ["DFT reaches this structure both by itself and after a learned potential has taken the relaxation's first steps. No distortion of lower symmetry was looked for, except any that an order of spins or orbitals brings, so the crystal may be unstable against one.", "The strongest bonds, judged by their lengths, form separate C₅H₄ONI groups, and the shortest contact between those is H–N at 1.62 Å. Between atoms other than H it is O–N at 2.62 Å.", "Another structure of this formula, in space group P2_1/c, made of separate C₅H₄ONI molecules whose atoms are bonded differently, lies 19 meV per atom above the crystal.", "The relaxed crystal is itself among the listed phases, and the Materials Project or the COD lists a sample in its space group.", "No moments survive from a start with parallel spins.", "The band gap is indirect, from the zone-boundary point k = (0, 0.5, 0.5) to a point near k = (0.5, 0.5, 0.37). The least direct gap lies at a point near k = (0.38, 0.47, 0.43). Here k is in the reciprocal axes of the conventional cell."]}, "run_times": {"relaxation_and_ground_state": ["The learned potential PET-MAD, first guess at the structure, which DFT may not use (48 atoms): 19 s on 4 vCPUs (Intel Xeon).", "r²SCAN+rVV10 single point, 2 runs (48 atoms, spin-polarised): 13 s (20 k-points) and 23 s (16 k-points) on 16 vCPUs.", "r²SCAN+rVV10 single point (48 atoms, 12 k-points): 23 s on 4 vCPUs (AMD EPYC).", "r²SCAN+rVV10 relaxation, 5 runs (48 atoms): from 14 s (12 k-points, 5 steps) to 29 s (12 k-points, 10 steps) on 16 vCPUs, summing to 1.7 min.", "r²SCAN+rVV10 single point with band energies, 3 runs (48 atoms, 20 k-points): from 20 s (bands at 29 k-points) to 35 s (bands at 40 k-points) on 16 vCPUs, summing to 85 s.", "r²SCAN+rVV10+SOC single point with band energies (48 atoms, 12 k-points, bands at 14 k-points): 38 s on 16 vCPUs (AMD EPYC).", "Together these used 72 vCPU-minutes."]}}